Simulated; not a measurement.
{"formula": "NaAg3TiS4", "space_group": "P-43m", "property": "relaxed structure and formation energy", "method": {"name": "r²SCAN", "program": "dft", "known_error": "On compounds other than oxides and halides in our tests, it missed measured formation enthalpies by 0.06 eV per atom and volumes by 1.6% on average. Its competing phases and elements may have used any of our builds. Put on one zero, their energies agreed within 0.13 meV per atom in nine of ten, but about one magnetic run in fifty ended in another state."}, "notes": ["A learned potential took the relaxation's first steps, and DFT finished it. No distortion of lower symmetry was looked for, except any that an order of spins or orbitals brings, so the crystal may be unstable against one.", "The hull is built from a list of measured and predicted phases of these elements, in the same method. Most of those were relaxed by a learned potential and then loosely by DFT, which in a few left the potential's cell as it was.", "In our tests the cohesive energies of 22 transition metals missed by 0.4 eV per atom on average, and a compound carries its elements' errors in proportion.", "The formation energy is relative to bcc Na, fcc Ag, ω-Ti (lower in r²SCAN than its usual form) and orthorhombic S₈.", "Our list of phases has no other structure of this formula, so none was compared.", "r²SCAN puts Cu's and Ag's filled d levels too high, so such a compound's gap is typically 0.6 to 1.1 eV too narrow, and can close."], "values": {"formation_energy_eV_per_atom": -0.831, "energy_above_hull_meV_per_atom": 0, "cohesive_energy_eV_per_atom": 3.74, "band_gap_eV": 1.78, "gap_is_direct": false, "least_direct_gap_eV": 2.07, "density_g_per_cm3": 3.97, "volume_Å3_per_atom": 24.29, "magnetic_order": "none", "dimensions_of_bonding": 3, "is_polar": false, "nearest_neighbours_Å": {"Ti–S": 2.32, "Ag–S": 2.53, "Na–S": 2.9}, "neighbours": {"Na": "4 S at 2.90 Å [NaS₄ tetrahedron]", "Ag": "4 S at 2.53 Å and 2 Ti at 3.01 Å [AgS₄ tetrahedron, angles 97 to 116°]", "Ti": "4 S at 2.32 Å and 6 Ag at 3.01 Å [TiS₄ tetrahedron]", "S": "1 Ti at 2.32 Å, 3 Ag at 2.53 Å and 1 Na at 2.90 Å"}, "lowest_mixture_of_other_formulas": [{"formula": "NaAg5S3", "space_group": "P-62c", "share_of_atoms": 0.579, "formation_energy_eV_per_atom": -0.357, "structure_is_by_analogy": true}, {"formula": "NaTi3S6", "space_group": "R-3", "share_of_atoms": 0.351, "formation_energy_eV_per_atom": -1.58, "structure_is_by_analogy": true}, {"formula": "AgS2", "space_group": "Pa-3", "share_of_atoms": 0.035, "formation_energy_eV_per_atom": -0.08, "structure_is_by_analogy": true}, {"formula": "Na2TiS3", "space_group": "C2/m", "share_of_atoms": 0.035, "formation_energy_eV_per_atom": -1.505, "structure_is_by_analogy": true}], "energy_above_that_mixture_meV_per_atom": -14}, "structure": {"cell": {"a": 6.024}, "sites": [["Na", "1a", 0, 0, 0], ["Ag", "3c", 0, 0.5, 0.5], ["Ti", "1b", 0.5, 0.5, 0.5], ["S", "4e", 0.2777, 0.2777, 0.2777]], "relaxed_in": "r²SCAN", "before_relaxation": {"source": "a calculated one, made by putting other elements into a structure from the Materials Project or the Crystallography Open Database and relaxing it with the learned potential PET-OMat", "space_group": "P-43m", "cell": {"a": 6.055}, "sites": [["Na", "1a", 0, 0, 0], ["Ag", "3c", 0, 0.5, 0.5], ["Ti", "1b", 0.5, 0.5, 0.5], ["S", "4e", 0.2779, 0.2779, 0.2779]]}}, "notes_on_the_results": {"notes": ["Through its 4 S, Na shares corners with 12 Ag and 4 Ti. Through its 4 S, Ag shares edges with 2 Ti, and corners with 4 Na and 8 Ag (Ag–S–Ag 115°). Through its 4 S, Ti shares edges with 6 Ag, and corners with 4 Na.", "The relaxed crystal is itself among the listed phases, one from OQMD.", "No moments survive from a start with parallel spins.", "The band gap is indirect, from R to X. The least direct gap lies at a point near k = (0.5, 0.5, 0.39). Here k is in the reciprocal axes of the conventional cell."]}, "run_times": {"relaxation_and_ground_state": ["r²SCAN single point, 2 runs (9 atoms): 8 s (256 k-points) and 10 s (54 k-points, spin-polarised) on 4 vCPUs (Intel Xeon).", "r²SCAN relaxation (9 atoms, 54 k-points, 3 steps): 9 s on 4 vCPUs (AMD EPYC).", "r²SCAN single point with band energies, 3 runs (9 atoms, 54 k-points): from 7 s (bands at 8 k-points) to 9 s (bands at 19 k-points) on 4 vCPUs (Intel Xeon), summing to 23 s.", "Together these used 3.3 vCPU-minutes."]}}